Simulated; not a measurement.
{"formula": "RbZr2(PO4)3", "space_group": "R-3c", "property": "point defect", "of": {"defect": "Rb vacancy"}, "method": {"name": "r²SCAN supercell at one k-point, searched from several starting structures in PBEsol, corrected for its size, and set against HSE06's band edges", "program": "VASP 6.6.1, with our DFT code for the band edges and the permittivity, and pydefect 0.10.1 for the correction", "known_error": "This sort of defect wasn't checked systematically, but donors' levels deeper than 0.1 eV were 0.4 eV from measured ones on average, and anion vacancies' 0.6 eV, and localised holes were up to 0.8 eV too deep; formation energies were 0.5 eV off for Schottky and Frenkel pairs, nearly all in halides, and a like calculation of neutral oxygen vacancies was 0.8 eV off."}, "notes": ["Charges from +1 to −1 were calculated, in a supercell of 108 atoms whose images lie 9.6 Å apart. There, at one mean-value k-point, away from Γ, VASP relaxed six defect structures with PBEsol, and then, with r²SCAN, the best at each charge that the defect held. A relaxation stops, often at its first step in the second functional, once it is predicted to gain under 4 meV more in the first or 8 meV in the second, and that gain is counted. One that runs out of steps may have up to 50 meV left. The size correction (after Kumagai and Oba) uses a static permittivity of 9.5 to 9.7 by axis.", "The remaining notes are on the crystal's structure and ground state.", "The gap in r²SCAN is typically 20 to 30% too narrow, by our tests."], "caution": "Some of these results are doubtful; see the notes after them.", "structure": {"cell": {"a": 8.707, "c": 24.529}, "sites": [["Rb", "6b", 0, 0, 0], ["Zr", "12c", 0, 0, 0.1511], ["P", "18e", 0.2848, 0, 0.25], ["O", "36f", 0.0262, 0.2017, 0.9004], ["O", "36f", 0.0548, 0.2143, 0.2009]], "relaxed_in": "r²SCAN", "starting_structure": "a calculated one from the Materials Cloud three-dimensional crystals database, as copied in the data set Massive Atomic Diversity"}, "values": {"host_band_gap_eV": 6.33, "stable_charges": [0, -1], "further_charges_may_be_stable": true, "transition_levels": [{"charges": "0/-1", "above_valence_band_eV": 1.2, "below_conduction_band_eV": 5.12, "kind": "hole localised at the defect"}], "formation_energy_with_fermi_level_at_valence_band_top_eV": {"0": 1.41, "-1": 2.61}, "formation_energy_with_fermi_level_in_mid_gap_eV": -0.55, "growth_for_these_energies": {"favours_the_defect": "most", "chemical_potentials_from_elements_at_0_K_eV": {"Rb": -4.26}, "in_equilibrium_with": ["O₂ gas at 1000 K and 1 bar", "solid ZrP₂O₇ (structure by analogy)", "solid Zr₂O(PO₄)₂ from the Materials Project"]}, "opposite_growth": {"chemical_potentials_from_elements_at_0_K_eV": {"Rb": -1.7}, "in_equilibrium_with": ["solid Rb₂Zr(PO₄)₂ from OQMD", "solid ZrO₂ from the Materials Project", "solid RbP₇ (structure by analogy)"], "adds_to_formation_energy_eV": 2.56}, "unpaired_electrons": {"0": 1, "-1": 0}, "capture_of_a_carrier": {"charge_before": 0, "captures": "electron", "zero_phonon_line_eV": 5.12, "relaxation_energy_eV": 1.46, "mean_phonon_energy_meV": 77, "huang_rhys_factor": 19.0, "classical_barrier_to_nonradiative_capture_eV": 2.29, "emission_peak_if_radiative_eV": 3.66, "emission_width_at_300_K_eV": 0.83}}, "ground_state": {"method": "r²SCAN", "program": "our DFT code", "energy_above_hull_meV_per_atom": 0, "magnetic_order": "none"}, "notes_on_the_results": {"notes": ["Aligned by the mean electrostatic potential, HSE06's valence-band top lies 0.81 eV below r²SCAN's, and its conduction-band bottom 0.38 eV above r²SCAN's, whose gap is 5.13 eV with the supercell's settings. Unless it is said below, a deep level stays put while those edges move, so its depth changes by that edge's shift.", "At the level (0/−1) the hole is localised on a pair of O that were 2.48 Å apart. Its energy is taken from the orbital that it empties, in the distorted cell with that orbital filled, since r²SCAN would spread it out, and moves with the valence-band top from r²SCAN to HSE06. It isn't known whether the defect can turn positive, since no starting structure put a second hole into the first one's distortion.", "At a charge of −1, its 12 nearest O (at first 2.95 to 3.54 Å away) move about 0.05 Å outwards. At a charge of 0 the defect has the localised hole. It is shared by two O, which close from 2.48 to 2.29 Å and hold 48% and 39% of its orbital.", "At a charge of 0 the defect can capture an electron from the conduction-band bottom, which frees 5.12 eV. The atoms then move, by 2.9 amu^½ Å in mass-weighted distance, and give 1.46 eV to phonons, so the emission peaks at 3.66 eV. Of that relaxation, 0.38 eV is the correction for the cell's size, mostly for the ions' polarisation beyond it. The motion and its forces are only those within the cell. By the forces that set off that motion, the phonons' mean energy is 77 meV, and so the Huang–Rhys factor is 19. That makes the band 0.79 eV wide at half its height in the cold, and 0.83 eV at 300 K. The two states' parabolas cross 2.3 eV up, which is the classical barrier to capture without light. Any error in HSE06's gap passes into these energies. Stiff modes rule the phonons' mean energy, so the Huang–Rhys factor is a lower bound. The electron is taken from its band's edge, though by this method it first traps itself in this crystal, by 0.84 eV, which would lower the zero-phonon line by as much. In our tests in GaN, this method's emission peaks were 0.15 to 0.9 eV too low.", "By this method a hole also traps itself in the perfect crystal, by 0.80 eV, so no more than the rest of its depth binds it to the defect.", "O₂ is taken as no richer than at 1000 K and 1 bar, and all else is at 0 K. With the Fermi level less than 3.71 eV below the conduction-band bottom its energy is below zero, so it would form until it had pushed the Fermi level back.", "HSE06 often makes so wide a gap too narrow, by a few tenths of an eV or, in the widest, by over 2 eV, so levels may lie further from one edge or both than is given, and one just inside the true gap may be missed. The edges' error also passes into the formation energies of charged states, and of those with a shallow or localised carrier."]}, "run_times": {"this_property": ["Our DFT code, r²SCAN single point (36 atoms, 25 k-points): 17 s on 4 vCPUs (Intel Xeon).", "Our DFT code, HSE06 single point with band energies (36 atoms, 16 k-points, bands at 2 k-points): 89 s on 16 vCPUs (AMD EPYC).", "Our DFT code, r²SCAN single point with band energies (36 atoms, 50 k-points, bands at 4 k-points): 13 s on 16 vCPUs (Intel Xeon).", "Our DFT code, r²SCAN DFPT Γ-point phonons, permittivity and Born charges with their ground state (36 atoms, 25 k-points, further k-points of its own for the field's response): 81 s on 16 vCPUs (AMD EPYC).", "pydefect, finite-size charge corrections, 12 runs: 2 to 8 s each on 4 vCPUs, summing to 40 s.", "Its runs, timed or not, include those on the perfect crystal, and any on an element, but not those behind its hull of competing phases."]}}